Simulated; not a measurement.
{"formula": "BaRuIrGe2", "space_group": "I-4m2", "property": "electric field gradients and quadrupole couplings", "method": {"name": "r²SCAN", "program": "dft", "known_error": "These runs use's own PAW data, which differ from the ground state's."}, "notes": ["The gradients are for atoms at rest. Vzz is the tensor's principal value of largest size. A coupling is the size of eQVzz/h, for the isotope's tabulated quadrupole moment Q (Stone, IAEA, INDC(NDS)-0833, 2021).", "Spin–orbit coupling is left out, which can move the gradients at and beside Ir. In our tests it moved some heavy elements' by next to nothing, and Bi's in Bi₂Se₃ by over half."], "caution": "Some of these results are doubtful; see the notes after them.", "values": {"sites": {"Ba": {"Vzz_1e21_V_per_m2": -15.5, "asymmetry": 0.0, "isotope": "137Ba", "quadrupole_coupling_size_MHz": 88.4, "highest_NQR_line_MHz": 44.2}, "Ru": {"Vzz_1e21_V_per_m2": 3.16, "asymmetry": 0.0, "isotope": "101Ru", "quadrupole_coupling_size_MHz": 35.2, "highest_NQR_line_MHz": 10.5}, "Ir": {"Vzz_1e21_V_per_m2": 17.5, "asymmetry": 0.0, "Vzz_axis": "along c", "isotope": "191Ir", "quadrupole_coupling_size_MHz": 346, "highest_NQR_line_MHz": 173}, "Ge": {"Vzz_1e21_V_per_m2": 7.5, "asymmetry": 0.28, "isotope": "73Ge", "quadrupole_coupling_size_MHz": 35.5, "highest_NQR_line_MHz": 5.89}}}, "structure": {"cell": {"a": 4.291, "c": 11.427}, "sites": [["Ba", "2a", 0, 0, 0], ["Ru", "2c", 0, 0.5, 0.25], ["Ir", "2d", 0, 0.5, 0.75], ["Ge", "4e", 0, 0, 0.3512]], "relaxed_in": "r²SCAN", "starting_structure": "a calculated one from the Alexandria database"}, "ground_state": {"method": "r²SCAN", "program": "dft", "energy_above_hull_meV_per_atom": 0, "magnetic_order": "none"}, "notes_on_the_results": {"notes": ["By Löwdin's projections in the DFT code, Ir's d orbitals hold 8.10 electrons, and dxy + dx²−y² − (dxz + dyz)/2 − dz² is −0.22, with z along the axis of Vzz. These counts move charge from anions to cations, so they compare only between sites with like neighbours, and to about 0.03 electron. A positive imbalance makes Vzz more positive, but uneven p orbitals, which aren't counted, often outweigh it.", "The gradient at Ir is less sure than the known error says.", "At Ba, Ru and Ge, a coarser mesh of k-points may change the gradient by up to a quarter, or by 0.04 × 10²¹ V/m² where it is small."]}, "run_times": {"this_property": ["r²SCAN single point with electric field gradients (5 atoms, 4,000 k-points): 48 s on 4 vCPUs (Intel Xeon).", "r²SCAN single point with electric field gradients on a coarser k-mesh as a check (5 atoms, 1,944 k-points): 20 s on 4 vCPUs (Intel Xeon).", "r²SCAN single point (5 atoms, 864 k-points): 24 s on 4 vCPUs (AMD EPYC).", "Together these used 6.1 vCPU-minutes."]}}